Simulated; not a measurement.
{"series": "Ta_W in monolayer WS₂", "what_changes": "the biaxial strain", "about": "These values are gathered from the members' own records, and the series may have further members that aren't given here. A pair of members is compared in the methods that have both. The methods disagree on it if two put it in opposite orders, each by more than any stated margin, and it's otherwise too close to tell if one is within that margin. Signs are counted likewise. A percentage is null where the mean size is within the margin. Agreement between methods doesn't show that they're right.", "quantities": [{"quantity": "the neutral defect's formation energy, with every element from its own phase, in eV", "methods_and_checks": ["Plane-wave DFT, of single defects or pairs in free-standing monolayers, in cells of 72 to 252 sites at Γ, with no spin–orbit coupling. Each charge's lowest shape and spin was searched for, and charged cells are corrected to a lone defect. HSE06, r²SCAN+rVV10 and rev-vdW-DF2 are relaxed on their own lattices. The screened hybrid, whose exact exchange follows the sheet's screening, is a single point on HSE06's structure. X_Y is X on a site of Y, v a vacancy, ad an adatom and i an interstitial. The levels missed their lab check, by about 15% of the gap against 12 that were measured on substrates, and ordered those no better than chance. HSE06's type of doping was right in 24 of 26 cases. No formation energy was checked against a measurement."], "members": [{"member": "-2%", "note": "The defect overlaps its images, so this value depends on the cell's size. In r²SCAN+rVV10 it moves by +0.15 eV from Γ to the zone's boundary. In rev-vdW-DF2 a carrier spreads over the cell, unlike in HSE06.", "HSE06": -0.28, "r²SCAN+rVV10": -0.38, "rev-vdW-DF2": -0.28}, {"member": "0%", "HSE06": -0.5, "r²SCAN+rVV10": -0.57, "rev-vdW-DF2": -0.42}, {"member": "+2%", "HSE06": -0.83, "r²SCAN+rVV10": -0.91, "rev-vdW-DF2": -0.71}, {"member": "+4%", "HSE06": -1.16, "r²SCAN+rVV10": -1.24, "rev-vdW-DF2": -1.02}], "agreement": {"margin": 0.1, "all methods": {"on_each_member's_sign": {"agree": 4, "disagree": 0}, "on_each_pair's_order": {"agree": 6, "disagree": 0}}, "r²SCAN+rVV10 against HSE06": {"on_each_member's_sign": {"agree": 4, "disagree": 0}, "on_each_pair's_order": {"agree": 6, "disagree": 0}, "mean_difference": -0.0825, "mean_absolute_difference_as_percent_of_the_mean_size": 11.9, "mean_absolute_difference_in_changes_between_members_as_percent_of_their_mean_size": 3.0}, "rev-vdW-DF2 against HSE06": {"on_each_member's_sign": {"agree": 4, "disagree": 0}, "on_each_pair's_order": {"agree": 6, "disagree": 0}, "mean_difference": 0.085, "mean_absolute_difference_as_percent_of_the_mean_size": 12.3, "mean_absolute_difference_in_changes_between_members_as_percent_of_their_mean_size": 15.5}}}, {"quantity": "the (+1/0) level, in eV above the middle of each method's own gap", "methods_and_checks": ["Plane-wave DFT, of single defects or pairs in free-standing monolayers, in cells of 72 to 252 sites at Γ, with no spin–orbit coupling. Each charge's lowest shape and spin was searched for, and charged cells are corrected to a lone defect. HSE06, r²SCAN+rVV10 and rev-vdW-DF2 are relaxed on their own lattices. The screened hybrid, whose exact exchange follows the sheet's screening, is a single point on HSE06's structure. X_Y is X on a site of Y, v a vacancy, ad an adatom and i an interstitial. The levels missed their lab check, by about 15% of the gap against 12 that were measured on substrates, and ordered those no better than chance. HSE06's type of doping was right in 24 of 26 cases. No formation energy was checked against a measurement."], "members": [{"member": "-2%", "note": "No such level was found in or near the gap."}, {"member": "0%", "note": "HSE06's gap is 2.36 eV. The defect overlaps its images, so this value depends on the cell's size. In r²SCAN+rVV10 it moves by -0.12 eV from Γ to the zone's boundary.", "HSE06": -1.43, "screened hybrid": -1.39, "r²SCAN+rVV10": -1.26}, {"member": "+2%", "note": "HSE06's gap is 1.87 eV.", "HSE06": -1.19, "screened hybrid": -1.15, "r²SCAN+rVV10": -1.01, "rev-vdW-DF2": -1.01}, {"member": "+4%", "note": "HSE06's gap is 1.38 eV. The defect overlaps its images, so this value depends on the cell's size.", "HSE06": -0.92, "screened hybrid": -0.89}], "agreement": {"margin": 0.1, "all methods": {"on_each_member's_sign": {"agree": 3, "disagree": 0}, "on_each_pair's_order": {"agree": 3, "disagree": 0}}, "screened hybrid against HSE06": {"on_each_member's_sign": {"agree": 3, "disagree": 0}, "on_each_pair's_order": {"agree": 3, "disagree": 0}, "mean_difference": 0.0367, "mean_absolute_difference_as_percent_of_the_mean_size": 3.1, "mean_absolute_difference_in_changes_between_members_as_percent_of_their_mean_size": 2.0}, "r²SCAN+rVV10 against HSE06": {"on_each_member's_sign": {"agree": 2, "disagree": 0}, "on_each_pair's_order": {"agree": 1, "disagree": 0}, "mean_difference": 0.175, "mean_absolute_difference_as_percent_of_the_mean_size": 13.4, "mean_absolute_difference_in_changes_between_members_as_percent_of_their_mean_size": 4.2}}}, {"quantity": "the (0/-1) level, in eV above the middle of each method's own gap", "methods_and_checks": ["Plane-wave DFT, of single defects or pairs in free-standing monolayers, in cells of 72 to 252 sites at Γ, with no spin–orbit coupling. Each charge's lowest shape and spin was searched for, and charged cells are corrected to a lone defect. HSE06, r²SCAN+rVV10 and rev-vdW-DF2 are relaxed on their own lattices. The screened hybrid, whose exact exchange follows the sheet's screening, is a single point on HSE06's structure. X_Y is X on a site of Y, v a vacancy, ad an adatom and i an interstitial. The levels missed their lab check, by about 15% of the gap against 12 that were measured on substrates, and ordered those no better than chance. HSE06's type of doping was right in 24 of 26 cases. No formation energy was checked against a measurement."], "members": [{"member": "-2%", "note": "HSE06's gap is 2.55 eV. The defect overlaps its images, so this value depends on the cell's size. In r²SCAN+rVV10 it moves by -0.15 eV from Γ to the zone's boundary. In rev-vdW-DF2 and r²SCAN+rVV10 with spin–orbit coupling a carrier spreads over the cell, unlike in HSE06.", "HSE06": -0.69, "screened hybrid": -0.65, "r²SCAN+rVV10": -0.54, "rev-vdW-DF2": -0.44}, {"member": "0%", "note": "HSE06's gap is 2.36 eV. In r²SCAN+rVV10 with spin–orbit coupling a carrier spreads over the cell, unlike in HSE06.", "HSE06": -0.55, "screened hybrid": -0.51, "r²SCAN+rVV10": -0.44, "rev-vdW-DF2": -0.44}, {"member": "+2%", "note": "HSE06's gap is 1.87 eV.", "HSE06": -0.33, "screened hybrid": -0.3, "r²SCAN+rVV10": -0.22, "rev-vdW-DF2": -0.22}, {"member": "+4%", "note": "HSE06's gap is 1.38 eV.", "HSE06": -0.14, "screened hybrid": -0.11, "r²SCAN+rVV10": -0.03, "rev-vdW-DF2": -0.04}], "agreement": {"margin": 0.1, "all methods": {"on_each_member's_sign": {"agree": 3, "disagree": 0, "too_close_to_tell": 1}, "on_each_pair's_order": {"agree": 5, "disagree": 0, "too_close_to_tell": 1}}, "screened hybrid against HSE06": {"on_each_member's_sign": {"agree": 4, "disagree": 0}, "on_each_pair's_order": {"agree": 6, "disagree": 0}, "mean_difference": 0.035, "mean_absolute_difference_as_percent_of_the_mean_size": 8.2, "mean_absolute_difference_in_changes_between_members_as_percent_of_their_mean_size": 2.1}, "r²SCAN+rVV10 against HSE06": {"on_each_member's_sign": {"agree": 3, "disagree": 0, "too_close_to_tell": 1}, "on_each_pair's_order": {"agree": 5, "disagree": 0, "too_close_to_tell": 1}, "mean_difference": 0.12, "mean_absolute_difference_as_percent_of_the_mean_size": 28.1, "mean_absolute_difference_in_changes_between_members_as_percent_of_their_mean_size": 6.4}, "rev-vdW-DF2 against HSE06": {"on_each_member's_sign": {"agree": 3, "disagree": 0, "too_close_to_tell": 1}, "on_each_pair's_order": {"agree": 5, "disagree": 0, "too_close_to_tell": 1}, "mean_difference": 0.143, "mean_absolute_difference_as_percent_of_the_mean_size": 33.3, "mean_absolute_difference_in_changes_between_members_as_percent_of_their_mean_size": 24.1}}}]}